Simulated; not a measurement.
{"step": "cyclo[C(CH2CH3)CH2CH2CHCHCH]* → cyclo[C(CH2CH3)CH2CHCHCHCH]* + H*", "face": "Mo(110)", "about": "Part of a network of reactions for the thermal atomic layer deposition of Mo on itself. The slab was cut from the crystal at rev-vdW-DF2's lattice (a = 3.149 Å), and is 6.7 Å thick, with its lowest 50% of atoms held. In rev-vdW-DF2's tests of this slab with Cl, CO and an adatom, a finer k-mesh than the energies' moved an energy of adsorption by up to 0.03 eV (1.5%), a wider cell (where the site was the same) by 0.02 eV (0.8%), and more held layers by 0.02 eV (0.9%), where the percentages are of those energies' mean size. ", "method": "Plane-wave PAW DFT in our DFT code. rev-vdW-DF2 made the structures and vibrations, from starts that learned potentials proposed, and r²SCAN+rVV10, optB88-vdW and RPBE are single points on those structures. optB88-vdW is close kin to rev-vdW-DF2, so their agreement shows little, and RPBE has no dispersion, so it binds large fragments too weakly. A star marks what is adsorbed. Each fragment is alone in its cell on a clean face, where a film that grows is crowded and rough. Energies are electronic, with no zero-point energy unless they say so. The slab is Mo64, with its lowest 32 atoms held, in a cell of 1.12 nm² by 25 Å, with a dipole correction. Its k-mesh is 2×2 shifted for structures and 3×3 for energies, which are extrapolated from a Gaussian smearing of 0.2 eV. Each energy had a search for lower electronic states. rev-vdW-DF2's also tested for a magnet, and the other methods have spin only where it found one. Wavenumbers are with the slab held still, so by the reduced mass the stretch of a bond to one of its atoms is too low, by up to about half where that atom is much the lighter. Reactants and products are each at their lowest found, and apart, from runs that aren't among those timed here. Free molecules and solids were relaxed in rev-vdW-DF2 too, in cells and meshes of their own, and each method has one cutoff for them and the slab. Atoms count as bonded within 1.22 times the sum of their covalent radii plus 0.1 Å, and hollows of different stacking aren't told apart.", "search": "The learned potential PET-MAD began 18 scans and 40 guesses with the bonds half made, and refined the lowest, which it also tried at 24 other places. DFT tried 3 of the lowest paths, and a lower one may exist. Moves between sites and conformers are taken to be faster than the step. One calculator jumped between all these structures, which is the likely cause of any warning on its trajectory's energy.", "known_errors": ["Against 15 barriers of small molecules on Ru, Rh, Ir and NiAl, derived from measurements (three are those of functionals that match molecular beams, one of them RPBE), the mean absolute error was 0.41 eV (46% of the mean size) in rev-vdW-DF2, 0.50 (55%) in r²SCAN+rVV10, 0.35 (39%) in optB88-vdW and 0.16 (18%) in RPBE. On average rev-vdW-DF2 put the 7 from the gas 0.56 eV (77%) too low, the 5 splittings on the surface 0.29 eV (31%) too low and the 3 recombinations 0.28 eV (22%) too high. In rev-vdW-DF2, 29 differences between them of over 0.2 eV (0.87 on average) were 58% off, and 86% had the right sign. So rev-vdW-DF2 missed our pass mark (0.2 eV and 25%, with differences under 50% off and 85% right in sign). RPBE met it. Trends between faces are barely tested. No measured case had a halogen, a precursor or a large ligand, or was on Mo or a silicide.", "A random 162 steps were searched again on PET-MAD alone, about three times as hard and from another seed. In rev-vdW-DF2 its top was over 0.1 eV lower (about 14% of a typical barrier) in 24, and that much higher in 11. Only 10 of the lower ones were converged saddles that lead to the products, and those were at most 0.5 eV lower.", "As a test of the program alone, VASP made r²SCAN+rVV10 single points on the same structures for 1099 steps of smaller fragments without spin. Its barriers differed from our DFT code's by a mean 0.004 eV (0.6% of their mean size), and by at most 0.03."], "outcome": "The top is a saddle that was converged on DFT's forces, with a negative curvature along its mode. DFT relaxations from its two sides gave the structures before and after it. Those could stop at 0.05 eV/Å, so either may be a shelf and no true minimum.", "top_above_the_reactants_eV": {"rev-vdW-DF2": 0.18, "r²SCAN+rVV10": 0.21, "optB88-vdW": 0.2, "RPBE": 0.2, "range": "0.03 eV, 15% of their mean size (0.03 eV without RPBE)"}, "top_above_the_free_molecule_eV": {"rev-vdW-DF2": -2.51, "r²SCAN+rVV10": -2.84, "optB88-vdW": -2.31, "RPBE": -0.44, "range": "2.40 eV, 119% of their mean size (0.53 eV without RPBE)", "signs": "agree"}, "reaction_energy_eV": {"rev-vdW-DF2": -0.54, "r²SCAN+rVV10": -0.59, "optB88-vdW": -0.48, "RPBE": -0.5, "range": "0.11 eV, 21% of their mean size (0.11 eV without RPBE)", "signs": "agree"}, "rates": {"about": "By transition-state theory, at kT/h over the highest in free energy of the top and the two sides, with no tunnelling, diffusion or count of equivalent paths. Where two fragments meet, a constant is per site, and is to be multiplied by both coverages. The adsorbate's atoms vibrate harmonically on a rigid slab, with imaginary modes and those under 50 cm⁻¹ raised to that, which understates the entropy of what is loosely bound.", "°C": [200, 300, 400], "forward": {"rev-vdW-DF2_zero_point_change_to_the_top_eV": -0.12, "rev-vdW-DF2_prefactor_over_the_top_at_300_°C_per_s": "8.1e+12", "log10_rate_constant_per_s": {"rev-vdW-DF2": [12.2, 12.3, 12.5], "r²SCAN+rVV10": [11.9, 12.1, 12.3], "optB88-vdW": [11.9, 12.2, 12.3], "RPBE": [11.9, 12.1, 12.3], "range": [0.3, 0.2, 0.2], "range_without_RPBE": [0.3, 0.2, 0.2]}}, "backward": {"rev-vdW-DF2_zero_point_change_to_the_top_eV": 0.01, "rev-vdW-DF2_prefactor_over_the_top_at_300_°C_per_s": "4.0e+12", "log10_rate_constant_per_s": {"rev-vdW-DF2": [4.8, 6.2, 7.2], "r²SCAN+rVV10": [3.9, 5.5, 6.6], "optB88-vdW": [5.2, 6.5, 7.5], "RPBE": [5.0, 6.3, 7.3], "range": [1.3, 1.0, 0.9], "range_without_RPBE": [1.3, 1.0, 0.9]}}, "from_the_gas": {"about": "Of an ideal gas that is trapped at every collision, and then either leaves or takes this step, on 15 sites a nm².", "collisions_per_site_and_s_at_10_Pa": [7800.0, 7100.0, 6500.0], "log10_chance_per_collision": {"rev-vdW-DF2": [0.0, 0.0, 0.0], "r²SCAN+rVV10": [0.0, 0.0, 0.0], "optB88-vdW": [0.0, 0.0, 0.0], "RPBE": [-0.1, -0.6, -1.3], "range": [0.1, 0.6, 1.3], "range_without_RPBE": [0.0, 0.0, 0.0]}}}, "in_rev-vdW-DF2": {"apart": {"cyclo[C(CH2CH3)CH2CH2CHCHCH]*": "C to 1 Mo (×3); C to 2 Mo; C to 3 Mo; H to 1 Mo", "cyclo[C(CH2CH3)CH2CHCHCHCH]*": "H to 1 Mo (×2); C to 1 Mo (×4); C to 2 Mo (×2)", "H*": "H to 3 Mo"}, "along_the_path": {"before": {"eV_against_the_top_on_the_structures_mesh": -0.16, "parting_C15–H16_Å": 1.17, "bonded": "C to 1 Mo (×3); C to 2 Mo; C to 3 Mo; H to 1 Mo"}, "top": {"eV_against_the_top_on_the_structures_mesh": 0.0, "parting_C15–H16_Å": 1.49, "bonded": "C to 1 Mo (×3); C to 2 Mo (×2); H to 1 Mo"}, "after": {"eV_against_the_top_on_the_structures_mesh": -0.63, "parting_C15–H16_Å": 2.52, "bonded": "C to 1 Mo (×3); C to 2 Mo; C to 3 Mo; H to 3 Mo"}}, "at_the_top": {"bonds_to_the_slab_Å": {"C8–Mo(s)": [2.22], "C9–Mo(s)": [2.4, 2.48], "C11–Mo(s)": [2.17], "C13–Mo(s)": [2.44, 2.52], "C15–Mo(s)": [2.34], "H16–Mo(s)": [1.79]}, "own_bonds_Å": {"C1–C5": 1.52, "C5–C8": 1.53, "C8–C9": 1.49, "C9–C11": 1.46, "C11–C13": 1.48, "C13–C15": 1.48, "C8–C18": 1.53, "C15–C18": 1.52}, "bader_charge_e": -1.18, "bader_charges_e": {"C1": 0.02, "C5": 0.05, "C8": -0.2, "C9": -0.29, "C11": -0.21, "C13": -0.28, "C15": -0.13, "C18": 0.06}, "work_function_eV": {"clean": 4.84, "with_it": 3.98}, "d_band_centre_of_the_bonded_atoms_when_clean_eV": -0.21, "largest_move_of_a_slab_atom_Å": 0.14, "wavenumbers_cm-1": "886i 70 102 112 144 150 233 243 259 280 305 397 419 459 481 510 568 613 693 703 736 795 838 900 911 917 931 987 1011 1024 1051 1053 1076 1085 1157 1181 1203 1215 1246 1278 1285 1298 1314 1349 1388 1405 1416 1434 1761 2721 2751 2790 2813 2830 2849 2958 2973 3001 3015 3042", "structure_Å": "C1 0.00 0.00 3.39; H2 -0.15 -0.65 2.50; H3 1.01 -0.22 3.77; H4 -0.73 -0.31 4.15; C5 -0.14 1.47 3.04; H6 0.73 1.79 2.42; H7 -0.04 2.07 3.97; C8 -1.44 1.87 2.34; C9 -1.50 3.32 2.01; H10 -0.59 3.90 2.30; C11 -2.76 4.05 2.14; H12 -2.80 4.97 2.73; C13 -3.99 3.25 1.98; H14 -4.92 3.81 2.27; C15 -3.98 1.84 2.43; H16 -3.97 0.66 1.51; H17 -4.89 1.54 2.95; C18 -2.68 1.41 3.10; H19 -2.68 0.32 3.22; H20 -2.65 1.86 4.12; Mo(s) -1.46 1.71 0.12; Mo(s) -2.43 4.27 0.01; Mo(s) -4.28 1.73 0.11; Mo(s) -5.24 4.30 0.05"}}, "notes": ["No barrier was sought between the gas and its adsorbed state."], "run_times": ["a search for a fragment's poses with the learned potential PET-MAD (84 atoms): 261 s on 16 vCPUs (AMD EPYC).", "a search for a step's saddles with the learned potential PET-MAD (84 atoms): 392 s on 16 vCPUs (AMD EPYC).", "rev-vdW-DF2 search for a saddle and its ends in our DFT code, with the learned potential PET-MAD choosing the steps (84 atoms): 606 s on 16 vCPUs (AMD EPYC).", "rev-vdW-DF2 relaxation of a slab in our DFT code (64 atoms): 29 s on 16 vCPUs (AMD EPYC).", "rev-vdW-DF2 single point on a slab in our DFT code, with a search for lower electronic states, 3 runs (64 to 84 atoms): 20 to 320 s each on 16 vCPUs (AMD EPYC).", "r²SCAN+rVV10 single point on a slab in our DFT code, with a search for lower electronic states, 2 runs (64 to 84 atoms): 142 to 166 s each on 16 vCPUs (AMD EPYC).", "optB88-vdW single point on a slab in our DFT code, with a search for lower electronic states, 2 runs (64 to 84 atoms): 41 to 51 s each on 16 vCPUs (AMD EPYC).", "RPBE single point on a slab in our DFT code, with a search for lower electronic states, 2 runs (64 to 84 atoms): 41 to 45 s each on 16 vCPUs (AMD EPYC).", "rev-vdW-DF2 force constants of an adsorbate by finite differences in our DFT code, 4 runs (84 atoms): 390 to 476 s each on 16 vCPUs (AMD EPYC)."]}